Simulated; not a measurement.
{"formula": "V4W2C3As3", "space_group": "C2/c", "property": "relaxed structure and formation energy", "method": {"name": "r²SCAN", "program": "dft", "known_error": "On compounds other than oxides and halides in our tests, it missed measured formation enthalpies by 0.06 eV per atom and volumes by 1.6% on average. Its competing phases and elements may have used any of our builds. Put on one zero, their energies agreed within 0.13 meV per atom in nine of ten, but about one magnetic run in fifty ended in another state."}, "notes": ["A learned potential took the relaxation's first steps, and DFT finished it. No distortion of lower symmetry was looked for, except any that an order of spins or orbitals brings, so the crystal may be unstable against one.", "The values with spin–orbit coupling rest on a further run, with no atom moved. All the others leave it out.", "The hull is built from a list of measured and predicted phases of these elements, in the same method. Most of those were relaxed by a learned potential and then loosely by DFT, which in a few left the potential's cell as it was.", "In our tests the cohesive energies of 22 transition metals missed by 0.4 eV per atom on average, and a compound carries its elements' errors in proportion.", "The states at the Fermi level are averaged over about 0.1 eV.", "A label such as V1 counts that element's sites, in the structure's order.", "The formation energy is relative to bcc V, bcc W, graphite and black As (not its usual form).", "Our list of phases has no other structure of this formula, so none was compared."], "structure": {"cell": {"a": 9.468, "b": 5.468, "c": 11.88, "beta": 105.43}, "sites": [["V", "8f", 0.1135, 0.0813, 0.0909], ["V", "8f", 0.2188, 0.0849, 0.409], ["W", "8f", 0.0541, 0.4158, 0.909], ["C", "4c", 0.25, 0.25, 0], ["C", "8f", 0.0857, 0.243, 0.5], ["As", "4e", 0, 0.9278, 0.25], ["As", "8f", 0.1723, 0.4113, 0.2506]], "relaxed_in": "r²SCAN", "before_relaxation": {"source": "a calculated one from the Open Quantum Materials Database", "space_group": "C2/c", "cell": {"a": 9.444, "b": 5.455, "c": 12.051, "beta": 105.15}, "sites": [["V", "8f", 0.1132, 0.0809, 0.09], ["V", "8f", 0.2191, 0.0852, 0.4099], ["W", "8f", 0.0541, 0.4157, 0.9084], ["C", "4c", 0.25, 0.25, 0], ["C", "8f", 0.0852, 0.2442, 0.5], ["As", "4e", 0, 0.9304, 0.25], ["As", "8f", 0.1736, 0.41, 0.2504]]}}, "values": {"formation_energy_eV_per_atom": -0.386, "energy_above_hull_meV_per_atom": 103, "cohesive_energy_eV_per_atom": 5.89, "band_gap_eV": 0.0, "states_at_fermi_level_per_eV_per_atom": 0.54, "unenhanced_sommerfeld_coefficient_mJ_per_K2_per_mol_of_atoms": 1.27, "density_g_per_cm3": 9.32, "volume_Å3_per_atom": 12.35, "magnetic_order": "none", "formation_energy_with_spin_orbit_eV_per_atom": -0.376, "band_gap_with_spin_orbit_eV": 0.0, "states_at_fermi_level_with_spin_orbit_per_eV_per_atom": 0.55, "dimensions_of_bonding": 3, "is_polar": false, "nearest_neighbours_Å": {"V–C": 2.06, "W–C": 2.09, "V–As": 2.55}, "neighbours": {"V1 and V2": "3 C at 2.06 to 2.11 Å, 3 As at 2.55 to 2.57 Å, 5 V (2 at 2.76 and 3 at 3.14 to 3.18 Å) and 4 W (1 at 2.77 and 3 at 3.14 to 3.18 Å) [VC₃As₃ octahedron, angles 75 to 98°]", "W": "3 C (1 at 2.09 and 2 at 2.14 Å), 3 As (1 at 2.61, 1 at 2.62 and 1 at 2.63 Å), 8 V (2 at 2.77 and 6 at 3.14 to 3.18 Å) and 1 W at 2.78 Å [WC₃As₃ octahedron, angles 77 to 99°]", "C1": "2 W at 2.09 Å and 4 V (2 at 2.10 and 2 at 2.11 Å)", "C2": "4 V (2 at 2.06 and 2 at 2.10 Å) and 2 W at 2.14 Å", "As1 and As2": "4 V at 2.55 to 2.57 Å and 2 W at 2.61 to 2.63 Å"}, "lowest_mixture_of_other_formulas": [{"formula": "VAs", "space_group": "Cmcm", "share_of_atoms": 0.5, "formation_energy_eV_per_atom": -0.658, "structure_is_from": "the Materials Project"}, {"formula": "WC", "space_group": "P-6m2", "share_of_atoms": 0.333, "formation_energy_eV_per_atom": -0.177, "structure_is_from": "the Materials Project"}, {"formula": "V6C5", "space_group": "P3_112", "share_of_atoms": 0.153, "formation_energy_eV_per_atom": -0.662, "structure_is_from": "the Materials Project"}, {"formula": "C", "share_of_atoms": 0.014}], "energy_above_that_mixture_meV_per_atom": 103}, "notes_on_the_results": {"notes": ["Through its 3 C and 3 As, each V shares a face with 1 V, edges with 5 V and 4 W, and corners with 5 V (V–C/As–V 141 to 180°) and 4 W. Through its 3 C and 3 As, W shares a face with 1 W, edges with 8 V and 1 W, and corners with 8 V and 1 W (W–C–W 180°).", "No lower state came from starting with parallel or opposed spins. The first, coarse run had moments, which died in the relaxation."]}, "run_times": {"relaxation_and_ground_state": ["The learned potential PET-OMat, first guess at the structure, which DFT may not use (24 atoms): 9 s on 4 vCPUs (AMD EPYC).", "r²SCAN single point (24 atoms, 36 k-points, spin-polarised): 76 s on 4 vCPUs (Intel Xeon).", "r²SCAN single point, 10 runs: from 9 s (24 atoms, 120 k-points, light settings) to 1.8 min (48 atoms, 60 k-points, spin-polarised, light settings) on 16 vCPUs, summing to 6.3 min.", "r²SCAN relaxation, 2 runs (24 atoms, 144 k-points, spin-polarised, 5 steps): 75 to 95 s each on 16 vCPUs (Intel Xeon).", "r²SCAN single point with band energies (24 atoms, 147 k-points, bands at 219 k-points): 55 s on 16 vCPUs (Intel Xeon).", "r²SCAN single point with density of states (24 atoms, 81 k-points, 648-point k-mesh for the density of states): 42 s on 16 vCPUs (Intel Xeon).", "r²SCAN+SOC single point with density of states (24 atoms, 81 k-points, 648-point k-mesh for the density of states): 3.1 min on 16 vCPUs (Intel Xeon).", "Together these used 3.8 vCPU-hours."]}}